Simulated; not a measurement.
{"formula": "Ba11(CN2)2N6", "space_group": "P4_2/mnm", "property": "refractive index and optical absorption", "method": {"name": "r²SCAN by independent particles, moved to HSE06's gap, without excitons, local fields, phonons or spin–orbit coupling", "program": "dft", "known_error": "In our tests on 54 crystals with direct gaps over 1.2 eV, it missed the refractive index measured below the gap by 3% on average, while Abbe numbers were about a quarter too high, and absorption near the edge was often only half the measured."}, "notes": ["Local fields, which are strong in a molecule or a molecular ion, would lower the index most along its bonds, and can halve the birefringence.", "The onsets share the error of HSE06's gap. In our tests on 150 semiconductors to which it gave 1 to 4 eV, HSE06 missed the measured gap by 0.3 eV on average, and was up to about 1 eV too narrow in ionic ones."], "caution": "Some of these results are doubtful; see the notes after them.", "values": {"refractive_index_at_long_wavelengths": 2.45, "electronic_permittivity": 5.98, "refractive_index_at_589_nm": 2.91, "refractive_index_at_589_nm_by_polarisation": {"across c": 2.99, "along c": 2.74}, "birefringence_at_long_wavelengths": 0.091, "birefringence_at_589_nm": 0.254, "abbe_number": null, "onset_of_direct_absorption_at_1_per_μm_eV": 1.67, "onset_above_band_gap_eV": 0.49, "onset_of_direct_absorption_at_10_per_μm_eV": 2.34, "direct_absorption_at_589_nm_per_μm": 4.6, "efficiency_of_an_ideal_solar_cell_0.5_μm_thick_by_direct_absorption_percent": 17.7}, "structure": {"cell": {"a": 16.278, "c": 4.1}, "sites": [["Ba", "2a", 0, 0, 0], ["Ba", "4f", 0.175, 0.175, 0], ["Ba", "8i", 0.1184, 0.617, 0], ["Ba", "8i", 0.2914, 0.4812, 0], ["C", "4g", 0.1778, 0.8222, 0], ["N", "4g", 0.124, 0.876, 0], ["N", "4g", 0.2313, 0.7687, 0], ["N", "4g", 0.4039, 0.5961, 0], ["N", "8i", 0.0342, 0.3135, 0]], "relaxed_in": "r²SCAN", "starting_structure": "a calculated one from the Materials Project"}, "ground_state": {"method": "r²SCAN", "program": "dft", "energy_above_hull_meV_per_atom": 29, "magnetic_order": "none"}, "notes_on_the_results": {"notes": ["Every transition is moved up by 0.53 eV, which makes the least direct gap 1.59 eV, as in HSE06. The band gap in HSE06 is 1.19 eV, and without phonons nothing is absorbed between the two.", "The transition across r²SCAN's least direct gap, at Γ, is forbidden or nearly so: its Kane energy 2|p|²/m is under 0.01 eV. The first transition at that point whose mean Kane energy is 1 eV or more lies 2.10 eV higher.", "The polarisations' onsets lie close together: their spread, from where one reaches 1 per μm to where all do, is 0.01 eV.", "Up to 9 eV, the mean ε₂, smoothed by 0.1 eV, has peaks of 6.2 at 3.6 eV and 4.8 at 7.1 eV.", "Light of 589 nm lies above the direct gap, so the index there is the real part of a complex one, which we haven't tested and which can change fast with the wavelength. The mean index rises by 0.0483 from 656 to 486 nm, for an Abbe number of 39.6, which doesn't count, since the crystal absorbs at or near those wavelengths.", "Sunlight (AM1.5G) offers 40.6 mA/cm² above the band gap of 1.19 eV, of which a film 500 nm thick on a mirror, with no reflection at its front, absorbs 21.9 by direct transitions. With only the radiative loss of a perfect absorber with that gap, a film's efficiency would be 17.7%. With so indirect a gap a real film also absorbs with a phonon's help, as silicon does, and could be far more efficient.", "The remaining notes are on the crystal's structure and ground state.", "At its size, the gap in r²SCAN is typically 20 to 40% too narrow, by our tests, and can be under half the real one."]}, "run_times": {"this_property": ["HSE06 single point with band energies (46 atoms, 6 k-points, bands at 6 k-points): 50 s on 32 vCPUs (AMD EPYC).", "r²SCAN single point with independent-particle optics (46 atoms, 40 k-points, 20-point k-mesh for the optics, 477 bands, k·p interpolation between the k-points): 2.0 min on 16 vCPUs (AMD EPYC).", "r²SCAN single point with independent-particle optics (46 atoms, 40 k-points, 1 k-point for the optics, 177 empty bands): 65 s on 16 vCPUs (AMD EPYC).", "Together these used 75 vCPU-minutes."]}}